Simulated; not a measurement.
{"formula": "Ba6PtAgIn", "space_group": "P312", "property": "Bader charges", "method": {"name": "r²SCAN, with Bader's analysis of the density", "program": "our DFT code", "known_error": "In our tests on over 100 crystals, our DFT code's and VASP's mean charges of an element differed by 0.01 e in the median, and by about 0.3 e at most, in perchlorates, where our DFT code's match a calculation with all the electrons."}, "notes": ["A Bader charge is not an oxidation state: in a salt it's usually smaller, and in an alloy it also counts how the atoms share the space.", "Our own script averages the atoms' charges, and gives any maximum of the density on a bond between two like atoms of a non-metal or metalloid to those atoms.", "Electrons between the atoms, as in an electride, count as an atom's unless the density has a maximum there.", "The values leave out spin–orbit coupling."], "caution": "The crystal's structure or ground state is in some doubt; see the notes after the results.", "structure": {"cell": {"a": 8.259, "c": 7.701}, "sites": [["Ba", "6l", 0.0127, 0.3149, 0.7581], ["Pt", "1a", 0, 0, 0], ["Ag", "1c", "1/3", "2/3", 0], ["In", "1f", "2/3", "1/3", 0.5]], "relaxed_in": "r²SCAN", "starting_structure": "a calculated one from the Alexandria database"}, "values": {"mean_charges_e": {"Ba": 0.97, "Pt": -2.0, "Ag": -1.61, "In": -2.17}, "mean_basin_volumes_Å3": {"Ba": 43.7, "Pt": 50.4, "Ag": 57.2, "In": 83.7}, "electrons_outside_the_atoms_per_formula_unit": 0.04}, "ground_state": {"method": "r²SCAN", "program": "our DFT code", "energy_above_hull_meV_per_atom": 91, "magnetic_order": "none"}, "notes_on_the_results": {"notes": ["The density has maxima away from the nuclei, whose 0.04 electrons per formula unit belong to no atom.", "The remaining notes are on the crystal's structure and ground state.", "No moments are counted, by the atomic spheres and the net moment, but the run that gives the ground state's energy is spin-polarised, which the real crystal may not be. Its spin density's absolute value adds up to 0.17 μB per atom. Other results here may be for a state without spin."]}, "run_times": {"this_property": ["Our DFT code, r²SCAN single point with Bader charges, 2 runs (9 atoms, 288 k-points, spin-polarised): 3.2 to 4.3 min each on 16 vCPUs (AMD EPYC)."]}}